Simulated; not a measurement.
{"formula": "MgSe", "space_group": "P4_2/mnm", "property": "band gap under pressure", "method": {"name": "r²SCAN+rVV10, from cells of slightly less and more volume with the shape and atoms relaxed, at 0 K", "program": "dft", "known_error": "In our tests of r²SCAN on nine mostly stiff crystals without moments, the gap's dE/d ln V was on average 1.0 eV from the measured one and its dE/dP 7 meV per GPa, though a soft crystal's error per GPa can be many times that."}, "notes": ["The remaining notes are on the crystal's structure and ground state.", "The gap in r²SCAN+rVV10 is typically 20 to 30% too narrow, by our tests."], "caution": "Some of these results are doubtful; see the notes after them.", "values": {"gap_slope_with_pressure_meV_per_GPa": 75.5, "gap_slope_with_log_volume_eV": -3.34, "least_direct_gap_slope_with_log_volume_eV": -3.34, "hydrostatic_bulk_modulus_GPa": 44.3}, "measured": ["Measured on MgSe (Fm-3m): bulk modulus 62.8 GPa (powder, energy-dispersive X-ray diffraction under pressure)."], "structure": {"cell": {"a": 7.126, "c": 4.271}, "sites": [["Mg", "4f", 0.172, 0.172, 0], ["Se", "4g", 0.1904, 0.8096, 0]], "relaxed_in": "r²SCAN+rVV10", "starting_structure": "a calculated one from the Alexandria database"}, "ground_state": {"method": "r²SCAN+rVV10", "program": "dft", "energy_above_hull_meV_per_atom": 53, "band_gap_eV": 3.25, "magnetic_order": "none"}, "notes_on_the_results": {"notes": ["With 2% less and more volume (steps of 0.02 in ln V), and the shape and atoms relaxed, the pressure changes by +0.91 and −0.86 GPa, which is a bulk modulus of 44.3 GPa. Each 1% of volume changes a by 0.46% and c by 0.08%.", "The r²SCAN+rVV10 gap changes by +67 meV when squeezed and by −67 meV when stretched, so dE/d ln V is −3.34 eV and dE/dP is 75.5 meV per GPa.", "The gap stays direct, so the least direct gap has nearly the same slope.", "In this method a strain lowers the structure's energy, so it is mechanically unstable, and these results are for it with its symmetry kept.", "The remaining notes are on the crystal's structure and ground state.", "The crystal lies 53 meV per atom above another structure of this formula, a measured one (COD 9008673) in space group Fm-3m."]}, "run_times": {"this_property": ["r²SCAN+rVV10 relaxation in a fixed cell, 5 runs (8 atoms, 180 k-points): from 4 s (1 step) to 24 s (4 steps) on 16 vCPUs, summing to 51 s.", "r²SCAN+rVV10 single point with band energies, 3 runs (8 atoms, 48 k-points, bands at 27 k-points): 15 to 17 s each on 4 vCPUs (Intel Xeon), summing to 47 s.", "Together these used 17 vCPU-minutes."]}}